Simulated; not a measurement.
{"formula": "Tl2O", "space_group": "R-3m", "property": "the formation energy and the cohesive energy", "method": {"name": "the RPA on formation and cohesion, starting from the crystal as relaxed in r²SCAN+rVV10", "program": "VASP 6.6.1", "as_run": ["VASP calculated the energy by the RPA, with exact exchange, on r²SCAN's orbitals, for the structure that r²SCAN+rVV10 relaxed, and moved no atom."], "by_quantity": ["formation energy, cohesive energy: RPA"], "in_general": "Exact exchange plus correlation in the random-phase approximation (RPA), on r²SCAN's orbitals, for the relaxed crystal, its elements and most free atoms, without vibrations. It takes metals and magnets. In our tests it missed 41 measured formation enthalpies by 0.05 eV per atom on average, and r²SCAN by 0.07. Twelve light insulators' cohesive energies were 0.1 to 0.4 eV per atom below the measurements in Goldzak et al. (2022). VASP gives the exchange and correlation energies. In a second check, our DFT code repeats them for the crystal and most elements, but no free atom. Our own scripts combine and extrapolate runs with several cutoffs, k-meshes, boxes and frozen cores.", "caveats": ["In our tests the RPA bound most nonmagnetic oxides and fluorides too weakly, usually by under 0.1 eV per atom, and at worst by about 0.2.", "The error is judged from the changes with the k-mesh and from tests against a second program. The cohesive energy's error also has an allowance for the free atoms, which is largest, and partly a guess, for an open d shell. Both errors leave out the RPA's own error.", "The RPA's orbitals, r²SCAN's and not PBEsol's, were chosen here partly because they matched measured energies and volumes slightly better, in tests that may have included this crystal."]}, "notes": ["VASP calculated the energy by the RPA, with exact exchange, on r²SCAN's orbitals, for the structure that r²SCAN+rVV10 relaxed, and moved no atom.", "The exact exchange has a correction for the frozen outer core of Tl, from separate runs with and without those shells in the valence.", "The error is judged from the changes with the k-mesh and from tests against a second program. The cohesive energy's error also has an allowance for the free atoms, which is largest, and partly a guess, for an open d shell. Both errors leave out the RPA's own error. Between two forms of one formula the elements cancel, which usually leaves an error of 0.01 to 0.025 eV per atom. The calculations went as far as 108 k-points for Tl₂O, with reduced cutoffs on the finest mesh."], "values": {"formation_energy_by_the_RPA_in_eV_per_atom": -0.66, "cohesive_energy_by_the_RPA_in_eV_per_atom": 2.96}, "structure": {"cell": {"a": 3.502, "c": 38.315}, "sites": [["Tl", "6c", 0, 0, 0.1225], ["Tl", "6c", 0, 0, 0.2897], ["O", "6c", 0, 0, 0.4165]], "relaxed_in": "r²SCAN+rVV10", "starting_structure": "a measured one from the Crystallography Open Database"}, "notes_on_the_results": {"notes": ["Formation energy by the RPA: −0.66 ± 0.03 eV per atom, from hcp Tl (space group P6_3/mmc) and O₂ molecules, whose energies were found beforehand. Solid Tl is as r²SCAN+rVV10 relaxed it.", "r²SCAN+rVV10 itself gives a formation energy of −0.680 eV per atom. In our tests the RPA bound most nonmagnetic oxides and fluorides too weakly, usually by under 0.1 eV per atom, and at worst by about 0.2.", "Cohesive energy by the RPA: 2.96 ± 0.07 eV per atom, from free atoms, without zero-point motion. For comparison, it gives 2.22 for hcp Tl and 2.46 for O₂ molecules, in eV per atom.", "r²SCAN+rVV10 itself gives a cohesive energy of 3.20 eV per atom. On the same structure as the RPA, exact exchange alone gives 0.8 eV per atom. All of these leave out spin–orbit coupling, which lowers a free atom of Tl, whose shell is open. That alone would make a measured cohesive energy lower, by up to about 0.43 eV per atom."], "on_the_method": {"uncertainty_of_the_calculation": {"formation energy": "0.03 eV per atom", "cohesive energy": "0.07 eV per atom"}}}, "run_times": {"this_calculation": ["Choice of k-meshes: 1 s on 4 vCPUs (AMD EPYC).", "VASP, r²SCAN ground state, 4 runs (6 atoms): from 15 s (16 k-points) to 80 s (864 k-points) on 16 vCPUs (AMD EPYC), summing to 2.2 min.", "VASP, RPA@r²SCAN total energy with its ground state (6 atoms, 16 k-points, 540 eV cutoff, all bands, 360 eV response cutoff): 51 min on 32 vCPUs (AMD EPYC).", "VASP, EXX@r²SCAN energy with its ground state, 2 runs (6 atoms, 16 k-points): 28 to 32 s each on 16 vCPUs (AMD EPYC).", "VASP, RPA@r²SCAN total energy at reduced cutoffs with its ground state (6 atoms, 16 k-points, 400 eV cutoff, bands to 220 eV, 150 eV response cutoff): 2.7 min on 16 vCPUs (AMD EPYC).", "VASP, RPA@r²SCAN total energy at reduced cutoffs with its ground state, 2 runs (6 atoms, 400 eV cutoff, bands to 220 eV, 150 eV response cutoff): 6.5 min (32 k-points) and 41 min (108 k-points) on 32 vCPUs.", "Together these used 54 vCPU-hours."]}}